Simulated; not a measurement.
{"formula": "KCuMnCl6", "space_group": "C2", "property": "refractive index and optical absorption", "method": {"name": "r²SCAN+U+rVV10 by independent particles, moved to HSE06's gap, without excitons, local fields, phonons or spin–orbit coupling", "program": "dft", "known_error": "We have no test on magnets, and in our tests on 54 other crystals with direct gaps over 1.2 eV, it missed the refractive index measured below the gap by 3% on average."}, "notes": ["The onsets share the error of HSE06's gap. In our tests on 44 magnetic insulators of 3d metals, HSE06 missed the measured gap, mostly an edge of absorption, by 0.7 eV on average, and was usually too wide.", "Coordinates of k are in the reciprocal axes of the conventional cell.", "The remaining notes are on the crystal's structure and ground state.", "r²SCAN binds monovalent Cu in halides too weakly against divalent Cu and the metal, by 0.3 to 0.5 eV for each Cu atom in our tests against measurement. So it makes the real CuCl, CuBr and CuI unstable, and halides with less Cu too stable.", "r²SCAN+U+rVV10 can choose the wrong magnetic order, or give one to a crystal that really has none."], "caution": "Some of these results are doubtful; see the notes after them.", "structure": {"cell": {"a": 6.77, "b": 10.241, "c": 6.741, "beta": 96.43}, "sites": [["K", "2a", 0, 0, 0], ["Cu", "2b", 0, 0.6879, 0.5], ["Mn", "2b", 0, 0.3459, 0.5], ["Cl", "4c", 0.1166, 0.5181, 0.7092], ["Cl", "4c", 0.1624, 0.2002, 0.7141], ["Cl", "4c", 0.1807, 0.8344, 0.6924]], "relaxed_in": "r²SCAN+U+rVV10 (U = 1.7 eV on Mn)", "starting_structure": "a calculated one from the Alexandria database"}, "values": {"refractive_index_at_long_wavelengths": 1.89, "electronic_permittivity": 3.59, "refractive_index_at_589_nm": 2.25, "refractive_index_at_589_nm_by_polarisation": {"at 39° from c": 1.77, "at 46° from a": 2.1, "along b": 2.77}, "birefringence_at_long_wavelengths": 0.38, "birefringence_at_589_nm": 0.997, "abbe_number": null, "onset_of_direct_absorption_at_1_per_μm_eV": 2.18, "onset_above_band_gap_eV": 0.08, "onset_of_direct_absorption_at_10_per_μm_eV": 2.18, "direct_absorption_at_589_nm_per_μm": 0, "efficiency_of_an_ideal_solar_cell_0.5_μm_thick_by_direct_absorption_percent": 17.0}, "ground_state": {"method": "r²SCAN+U+rVV10", "program": "dft", "energy_above_hull_meV_per_atom": 45, "magnetic_order": "ferromagnetic", "kind_of_order_is_decided_in_this_method": false}, "notes_on_the_results": {"notes": ["Every transition is moved up by 1.20 eV, which makes the least direct gap 2.18 eV, as in HSE06. The band gap in HSE06 is 2.10 eV, and without phonons nothing is absorbed between the two.", "The transition across r²SCAN+U+rVV10's least direct gap, at a point near k = (0.29, 0.61, 0.33), is weak: its Kane energy 2|p|²/m is 0.04 eV, as a mean over polarisations. No transition at that point up to 3.0 eV higher has a mean Kane energy of 1 eV. But absorption is strong just above that gap, so the transition across the least direct gap doesn't describe the edge.", "Some polarisation reaches 1 per μm at 2.18 eV, and at 2.47 eV all of them do, a spread of 0.29 eV. The first polarisation lies along b and the last at 34° from c, 90° apart.", "Up to 9 eV, the mean ε₂, smoothed by 0.1 eV, has 5 peaks, of which the lowest in energy and the most prominent are 1.8 at 3.0 eV, 3.1 at 4.2 eV, 2.3 at 5.5 eV and 1.8 at 6.2 eV.", "The mean index rises by 0.0191 from 656 to 486 nm, for an Abbe number of 66.4, which doesn't count, since the crystal absorbs at or near those wavelengths.", "Sunlight (AM1.5G) offers 12.5 mA/cm² above the band gap of 2.10 eV, of which a film 500 nm thick on a mirror, with no reflection at its front, absorbs 10.3 by direct transitions. With only the radiative loss of a perfect absorber with that gap, a film's efficiency would be 17.0%. That is as uncertain as the absorption near the edge.", "The shift exceeds the gap that it corrects, so the strength of the absorption near the edge is uncertain. Where that absorption is strong, the index is uncertain too, even at long wavelengths. In a magnet one shift for all transitions is crude, and those within an ion's own shell, which colour many such crystals, are missing.", "The remaining notes are on the crystal's structure and ground state.", "The magnetic order is undecided, since the lowest states are too close to rank with confidence.", "The gap depends on the order: in r²SCAN+U+rVV10 and on the same k-points, another state, with opposed spins and no net moment, has a gap that is 0.06 eV wider.", "The crystal has moments on Cu, which has no U, and in our tests on such compounds the gap in r²SCAN+U+rVV10 was typically a third of HSE06's."]}, "run_times": {"this_property": ["HSE06 single point with band energies (9 atoms, 30 k-points, bands at 8 k-points, spin-polarised): 45 s on 16 vCPUs (Intel Xeon).", "r²SCAN+U+rVV10 single point with independent-particle optics (9 atoms, 192 k-points, 96-point k-mesh for the optics, 93 bands, k·p interpolation between the k-points, spin-polarised): 34 s on 16 vCPUs (AMD EPYC).", "r²SCAN+U+rVV10 single point with independent-particle optics (9 atoms, 192 k-points, 1 k-point for the optics, 20 empty bands, spin-polarised): 85 s on 16 vCPUs (Intel Xeon).", "Together these used 44 vCPU-minutes."]}}